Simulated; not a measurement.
{"formula": "Tl2ZrI4Br2", "space_group": "C2/m", "property": "orbital make-up of the electronic states", "method": {"name": "r²SCAN+rVV10, with Löwdin's projections of the states", "program": "our DFT code", "known_error": "In our tests on 61 crystals, our DFT code and VASP agreed within 0.05 eV on a centre and 1 point on a share nine times in ten, but another choice of orbitals often changes a share by 10 to 60% of itself, and typically moves a centre by 0.1 eV, or by 0.3 for an early metal's d and 0.7 for a metal's p."}, "notes": ["Our DFT code projects the states on free atoms' orbitals, made orthogonal by Löwdin's method, and our own script averages over energy, so counts and shares are approximate.", "A shell's centre is the mean energy of the middle 80% of its filled states, over all its element's atoms, and its marks are the means around their 10% and 90% points. Its count includes its share of the bonds, so a formally empty shell has one too.", "Energies are from the valence-band top, and states are counted down to −17 eV. A shell may have gaps between its marks, so its centre is a mean and needn't be a level. Weight in a distant band can pull a mark far out, and the centre too.", "The shares of the highest filled and the lowest empty state are means over any states that are degenerate with them. Those within 0.3 eV can differ, since a flatter band nearby can outweigh that state.", "The rest of the states lies in shells that aren't named, such as most elements' outer s, or in no orbital, as between the atoms. Most metals' empty p shells aren't projected on, so their neighbours' counts and shares take in part of that weight.", "These states are calculated without spin–orbit coupling, which would split Br 4p, I 5p and Tl 6p.", "The remaining notes are on the crystal's structure and ground state.", "The gap of a halide in r²SCAN+rVV10 is typically 25 to 35% too narrow, by our tests.", "With spin–orbit coupling a gap in r²SCAN+rVV10 is usually too narrow, so it needn't be nearer the real one than the gap without."], "structure": {"cell": {"a": 13.064, "b": 8.004, "c": 8.041, "beta": 128.29}, "sites": [["Tl", "4i", 0.2462, 0, 0.7563], ["Zr", "2a", 0, 0, 0], ["I", "8j", 0.0422, 0.2516, 0.2907], ["Br", "4i", 0.2474, 0, 0.1778]], "relaxed_in": "r²SCAN+rVV10", "starting_structure": "a calculated one from the Alexandria database"}, "values": {"filled_shells": {"Tl 6s": {"electrons_per_atom": 2.0, "centre_eV": -4.07, "lower_mark_eV": -4.8, "upper_mark_eV": -1.1}, "Tl 6p": {"electrons_per_atom": 0.8, "centre_eV": null, "lower_mark_eV": null, "upper_mark_eV": -0.8}, "Zr 4d": {"electrons_per_atom": 2.6, "centre_eV": null, "lower_mark_eV": null, "upper_mark_eV": -1.3}, "I 5p": {"electrons_per_atom": 5.2, "centre_eV": -1.44, "lower_mark_eV": -3.1, "upper_mark_eV": -0.4}, "Br 4p": {"electrons_per_atom": 5.3, "centre_eV": -2.07, "lower_mark_eV": -3.4, "upper_mark_eV": -0.6}}, "shares_within_0.3_eV_of_the_valence_band_top_percent": {"I 5p": 83, "Br 4p": 13, "Tl 6s": 2, "Tl 6p": 1, "the rest": 1}, "shares_within_0.3_eV_of_the_conduction_band_bottom_percent": {"Zr 4d": 79, "I 5p": 10, "Tl 6p": 8, "the rest": 3}, "shares_of_the_highest_filled_state_percent": {"I 5p": 98, "Br 4p": 2}, "shares_of_the_lowest_empty_state_percent": {"Zr 4d": 84, "Tl 6p": 8, "I 5p": 5, "the rest": 3}}, "ground_state": {"method": "r²SCAN+rVV10", "program": "our DFT code", "energy_above_hull_meV_per_atom": 15, "magnetic_order": "none"}, "notes_on_the_results": {"notes": ["Part of Tl 6p lies far down, among the s bands, which pull its lower mark down to −12.3 eV, and can pull its centre too, which comes out at −3.68 eV, so neither is given as a value.", "Part of Zr 4d lies far down, among the s bands, which pull its lower mark down to −8.3 eV, and can pull its centre too, which comes out at −2.62 eV, so neither is given as a value."]}, "run_times": {"this_property": ["Our DFT code, r²SCAN+rVV10 single point with density of states (9 atoms, 5×5×5 k-mesh, 10×10×10 k-mesh for the density of states): 54 s on 16 vCPUs (Intel Xeon)."]}}